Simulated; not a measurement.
{"formula": "Ca2Ag2Ge", "space_group": "C2/c", "property": "plasma frequency and Fermi velocity", "method": {"name": "r²SCAN", "program": "The DFT code and BoltzTraP2 26.3.1", "known_error": "In our tests on 28 metals, its plasma frequencies missed the measured ones by 13% in the median and were mostly too high, most of all in the magnets Fe and FeSn, at 1.7 and 2.6 times the measured."}, "notes": ["BoltzTraP2 interpolated the bands from 1799 irreducible k-points. The sums over the Fermi surface are at 300 K, without spin–orbit coupling. The plasma frequency is Drude's, unscreened. All electrons are taken to have one mean free path λ, which isn't calculated. Correlations that make electrons heavier are left out."], "values": {"plasma_frequency_eV": 2.06, "rms_fermi_velocity_1e5_m_per_s": 4.4, "resistivity_times_mean_free_path_1e-16_ohm_m2": 53.7, "lowest_plasma_frequency_eV": 1.56, "highest_plasma_frequency_eV": 2.43, "resistivity_times_mean_free_path_along_best_axis_1e-16_ohm_m2": 42.5, "resistivity_times_mean_free_path_along_worst_axis_1e-16_ohm_m2": 81.7}, "structure": {"cell": {"a": 9.961, "b": 5.938, "c": 8.087, "beta": 107.62}, "sites": [["Ca", "8f", 0.1562, 0.126, 0.1483], ["Ag", "8f", 0.1256, 0.3748, 0.485], ["Ge", "4e", 0, 0.7058, 0.25]], "relaxed_in": "r²SCAN", "starting_structure": "a calculated one from the Alexandria database"}, "ground_state": {"method": "r²SCAN", "program": "dft", "energy_above_hull_meV_per_atom": 55, "magnetic_order": "none"}, "notes_on_the_results": {"notes": ["The plasma frequency is 2.43 eV at 15° from [10−1], 2.10 along b and 1.56 at 3° from [101], with a root mean square of 2.06. On their own k-mesh, these sums have 0.19 states per eV and atom at the Fermi level.", "The resistivity times λ is 42.5 × 10⁻¹⁶ Ω m² at 10° from [10−1], 49.9 along b and 81.7 at 2° from [101], with a harmonic mean of 53.7."]}, "run_times": {"this_property": ["r²SCAN single point with band energies, 7 runs (10 atoms, 192 k-points): from 12 s (bands at 93 k-points) to 55 s (bands at 1,799 k-points) on 16 vCPUs (AMD EPYC), summing to 3.3 min.", "BoltzTraP2, band interpolation and Boltzmann transport, 4 runs (10 atoms, 4 bands): from 2 s (93 irreducible k-points) to 11 s (1,799 irreducible k-points) on 4 vCPUs (AMD EPYC), summing to 18 s.", "Together these used 54 vCPU-minutes."]}}